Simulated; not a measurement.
{"formula": "Cs3La2BiTe6", "space_group": "C2/m", "property": "Bader charges", "method": {"name": "r²SCAN+rVV10, with Bader's analysis of the density", "program": "our DFT code", "known_error": "In our tests on over 100 crystals, our DFT code's and VASP's mean charges of an element differed by 0.01 e in the median, and by about 0.3 e at most, in perchlorates, where our DFT code's match a calculation with all the electrons."}, "notes": ["A Bader charge is not an oxidation state: in a salt it's usually smaller, and in an alloy it also counts how the atoms share the space.", "Our own script averages the atoms' charges, and gives any maximum of the density on a bond between two like atoms of a non-metal or metalloid to those atoms.", "The values leave out spin–orbit coupling.", "The remaining notes are on the crystal's structure and ground state.", "Without spin–orbit coupling, the gap in r²SCAN+rVV10 of a compound of Pb, Bi or Po can be far wider than the real one, as it is in PbTe and Bi₂Te₃.", "With spin–orbit coupling a gap in r²SCAN+rVV10 is usually too narrow, so it needn't be nearer the real one than the gap without."], "values": {"mean_charges_e": {"Cs": 0.76, "La": 1.76, "Bi": 0.92, "Te": -1.12}, "mean_basin_volumes_Å3": {"Cs": 41.1, "La": 24.1, "Bi": 27.2, "Te": 51.0}}, "structure": {"cell": {"a": 8.117, "b": 14.063, "c": 9.261, "beta": 107.01}, "sites": [["Cs", "2a", 0, 0, 0], ["Cs", "4g", 0, 0.3311, 0], ["La", "4h", 0, 0.1664, 0.5], ["Bi", "2d", 0, 0.5, 0.5], ["Te", "4i", 0.2392, 0, 0.6982], ["Te", "8j", 0.2292, 0.3364, 0.697]], "relaxed_in": "r²SCAN+rVV10", "starting_structure": "a calculated one from the Alexandria database"}, "ground_state": {"method": "r²SCAN+rVV10", "program": "our DFT code", "energy_above_hull_meV_per_atom": 8, "magnetic_order": "none"}, "run_times": {"this_property": ["Our DFT code, r²SCAN+rVV10 single point with Bader charges (12 atoms, 90 k-points): 9 s on 16 vCPUs (AMD EPYC)."]}}